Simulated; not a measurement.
{"formula": "Ag2MgAlTe4", "space_group": "I-4", "property": "orbital make-up of the electronic states", "method": {"name": "r²SCAN+rVV10, with Löwdin's projections of the states", "program": "our DFT code", "known_error": "In our tests on 61 crystals, our DFT code and VASP agreed within 0.05 eV on a centre and 1 point on a share nine times in ten, but another choice of orbitals often changes a share by 10 to 60% of itself, and typically moves a centre by 0.1 eV, or by 0.3 for an early metal's d and 0.7 for a metal's p."}, "notes": ["Our DFT code projects the states on free atoms' orbitals, made orthogonal by Löwdin's method, and our own script averages over energy, so counts and shares are approximate.", "A shell's centre is the mean energy of the middle 80% of its filled states, over all its element's atoms, and its marks are the means around their 10% and 90% points. Its count includes its share of the bonds, so a formally empty shell has one too.", "Energies are from the Fermi level, and states are counted down to −12 eV, or −17 for Al 3p, Te 5s and Te 5p. A shell may have gaps between its marks, so its centre is a mean and needn't be a level. Weight in a distant band can pull a mark far out, and the centre too.", "Densities of states are of both spins, and are converged to about 5%, except beside narrow peaks and in dips. Those at the Fermi level are averaged over about 0.1 eV, so beside a steep edge they take in its tail.", "The rest of the states lies in shells that aren't named, such as most elements' outer s, or in no orbital, as between the atoms. Most metals' empty p shells aren't projected on, so their neighbours' counts and shares take in part of that weight.", "These states are calculated without spin–orbit coupling, which would split Te 5p."], "values": {"filled_shells": {"Ag 4d": {"electrons_per_atom": 9.9, "centre_eV": -3.72, "lower_mark_eV": -4.3, "upper_mark_eV": -2.0}, "Al 3p": {"electrons_per_atom": 1.8, "centre_eV": null, "lower_mark_eV": null, "upper_mark_eV": -1.4}, "Te 5s": {"electrons_per_atom": 1.8, "centre_eV": -10.82, "lower_mark_eV": -11.3, "upper_mark_eV": -8.1}, "Te 5p": {"electrons_per_atom": 4.7, "centre_eV": -2.19, "lower_mark_eV": -4.4, "upper_mark_eV": -0.4}}, "states_at_the_fermi_level_per_eV_per_atom": 0.86, "mean_states_per_eV_per_atom_in_ranges_from_the_fermi_level": {"−1.5 to 0 eV": 0.79, "−0.3 to 0 eV": 0.81, "0 to 0.3 eV": 0.42, "0 to 1.5 eV": 0.086}, "shares_at_the_fermi_level_percent": {"Te 5p": 80, "Ag 4d": 15, "Al 3p": 1, "the rest": 4}, "states_at_the_fermi_level_per_eV_per_atom_of_its_element": {"Ag 4d": 0.52, "Al 3p": 0.053, "Te 5s": 0.008, "Te 5p": 1.38}}, "structure": {"cell": {"a": 6.362, "c": 12.329}, "sites": [["Ag", "2a", 0, 0, 0], ["Ag", "2c", 0, 0.5, 0.25], ["Mg", "2b", 0, 0, 0.5], ["Al", "2d", 0, 0.5, 0.75], ["Te", "8g", 0.2382, 0.2577, 0.8703]], "relaxed_in": "r²SCAN+rVV10", "starting_structure": "a calculated one from the Alexandria database"}, "ground_state": {"method": "r²SCAN+rVV10", "program": "our DFT code", "energy_above_hull_meV_per_atom": 80, "magnetic_order": "none"}, "notes_on_the_results": {"notes": ["Part of Al 3p lies far down, among the s bands, which pull its lower mark down to −10.8 eV, and can pull its centre too, which comes out at −4.83 eV, so neither is given as a value.", "Within 1.5 eV of the Fermi level the density of states, per eV and atom and averaged over about 0.1 eV, is highest (0.99) at −0.75 eV. It stays above half of that from −1.48 to +0.13 eV. Within 1.5 eV of the Fermi level it is lowest (0.000) at +1.35 eV."]}, "run_times": {"this_property": ["Our DFT code, r²SCAN+rVV10 single point with density of states (8 atoms, 7×7×7 k-mesh, 12×12×12 k-mesh for the density of states): 51 s on 16 vCPUs (AMD EPYC)."]}}